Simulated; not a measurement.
{"material": "amorphous Ga₂Si₂O₇ on Si", "family": "amorphous insulators on silicon, germanium and other cubic channels", "design": {"channel": "Si", "host": "Ga", "guest": "Si", "share": 0.5, "nitrogen": 0}, "what": "one cell of amorphous Ga₂Si₂O₇", "formula": "Ga22O77Si22", "method": "Quenched from the melt with the learned potential PET-MAD, which also gave the vibrations, and relaxed with its cell in r²SCAN (our DFT code). The gap with vibrations is from one snapshot, so its difference from the gap at rest is noisy. A gap is at Γ. It passes over one filled level for every 20 anions, and up to as many empty ones that are spread over fewer than ten atoms. The optical permittivity is from r²SCAN in VASP.", "check_against_measurements": {"summary": "This method failed its check, against internal photoemission from one group on 12 channels and photoemission from seven groups on silicon. Between channels, a change in the insulator's conduction edge over the channel's valence edge was 0.68 eV off (root mean square), where 0.5 was allowed and predicting no change gives 0.70. A change of insulator was 0.69 eV off for electrons, against 0.64, and 0.87 for holes, against 0.92. Without silica, both were about twice as far off as predicting no change. Against internal photoemission, the conduction edges of insulators other than silica lay 0.5 eV too low on silicon, on average, and 0.5 eV too high on germanium. Barriers for holes were 0.7 eV too high on average, and Al₂O₃'s and HfO₂'s on silicon 0.9 to 2.3 eV too high. Nine of the alloy channels weren't compared, SiGe among them. The channel's gap, which the barrier for electrons subtracts, is unchecked, as are the density, the permittivity and the bonds.", "properties": {}}, "caveats": ["By our own rule, a cell is partly crystallised if its cations' strongest Bragg peak is over half a perfect crystal's. Glassy ones have 0.15 to 0.4 of it, and some lie between.", "The hybrid's gaps of these glasses can miss those of real films by about 2 eV either way. Silica's is 9.9 eV against a measured 8.9 (Afanas'ev and Stesmans, 2000)."], "quench_ps": 14.1, "partly_crystallised": false, "density_g_cm3": 3.169, "optical_permittivity_zz": 2.48, "gap_ev": {"r2scan": 3.389, "hse06": 4.578, "dielectric_dependent_pbe0": 6.915, "dielectric_dependent_pbe0_with_vibrations": 6.556}, "cations": {"Ga": {"anions_around": 4.0, "median_bond_angstrom": 1.858}, "Si": {"anions_around": 4.0, "median_bond_angstrom": 1.616}}, "largest_force_left_ev_angstrom": 0.049, "structure_from_learned_potential": {"lattice_angstrom": [[12.178, 0.0, 0.0], [0.0, 12.178, 0.0], [0.0, 0.0, 12.178]], "sites_fractional": [["O", 0.9083, 0.4119, 0.7627], ["Ga", 0.6754, 0.5853, 0.876], ["O", 0.5489, 0.6851, 0.8594], ["O", 0.9736, 0.0837, 0.0535], ["Ga", 0.9889, 0.9498, 0.0064], ["O", 0.4499, 0.6922, 0.5701], ["Ga", 0.0876, 0.101, 0.7188], ["O", 0.7435, 0.0688, 0.9246], ["O", 0.8916, 0.7664, 0.5114], ["Ga", 0.4912, 0.8129, 0.3371], ["O", 0.6088, 0.4591, 0.9182], ["O", 0.3292, 0.5605, 0.9396], ["O", 0.4297, 0.9685, 0.1611], ["O", 0.2601, 0.642, 0.6487], ["O", 0.8067, 0.6016, 0.4067], ["O", 0.2275, 0.1395, 0.0411], ["O", 0.3814, 0.5308, 0.2443], ["O", 0.2742, 0.1185, 0.3541], ["Si", 0.2048, 0.0448, 0.9527], ["Si", 0.9146, 0.9296, 0.7363], ["O", 0.128, 0.0853, 0.8573], ["O", 0.8233, 0.7949, 0.3058], ["O", 0.0036, 0.6775, 0.3565], ["O", 0.6622, 0.2554, 0.2739], ["O", 0.3783, 0.0619, 0.5607], ["Ga", 0.7966, 0.1919, 0.2563], ["Si", 0.5519, 0.3506, 0.8702], ["O", 0.064, 0.2763, 0.0849], ["Ga", 0.394, 0.055, 0.4035], ["Ga", 0.7512, 0.9198, 0.2935], ["O", 0.0124, 0.3531, 0.5345], ["Si", 0.9036, 0.2815, 0.7978], ["O", 0.3879, 0.4789, 0.5869], ["Ga", 0.8143, 0.808, 0.9195], ["Si", 0.2197, 0.2354, 0.3248], ["O", 0.92, 0.9172, 0.8719], ["O", 0.78, 0.6696, 0.944], ["Si", 0.3478, 0.6058, 0.5584], ["O", 0.2087, 0.7971, 0.7955], ["Si", 0.1993, 0.7613, 0.6708], ["O", 0.5101, 0.0921, 0.322], ["O", 0.4322, 0.418, 0.0689], ["O", 0.4639, 0.8997, 0.7247], ["Si", 0.9474, 0.723, 0.6231], ["O", 0.9246, 0.5956, 0.6485], ["Si", 0.8811, 0.7125, 0.3904], ["O", 0.1041, 0.6988, 0.9833], ["Ga", 0.7799, 0.2979, 0.4849], ["O", 0.6814, 0.2139, 0.5463], ["Ga", 0.5774, 0.8003, 0.7637], ["Si", 0.7318, 0.5204, 0.4751], ["O", 0.1912, 0.168, 0.6286], ["O", 0.5957, 0.743, 0.4153], ["O", 0.6278, 0.5725, 0.5351], ["O", 0.8886, 0.8004, 0.7152], ["Si", 0.4794, 0.5085, 0.1562], ["Ga", 0.4566, 0.0309, 0.8099], ["O", 0.0895, 0.2215, 0.3311], ["O", 0.3799, 0.2751, 0.6041], ["O", 0.4968, 0.3453, 0.3891], ["O", 0.0451, 0.4635, 0.3221], ["O", 0.1432, 0.9299, 0.0024], ["O", 0.1852, 0.6239, 0.2575], ["Ga", 0.2075, 0.7917, 0.9416], ["Si", 0.1949, 0.2634, 0.0827], ["O", 0.5702, 0.3248, 0.7417], ["O", 0.2541, 0.3312, 0.4138], ["O", 0.2553, 0.8526, 0.5934], ["Si", 0.8424, 0.5002, 0.69], ["O", 0.8078, 0.006, 0.7162], ["O", 0.5249, 0.9992, 0.9418], ["Ga", 0.4132, 0.9289, 0.0215], ["Si", 0.7131, 0.0133, 0.8098], ["Ga", 0.3494, 0.3867, 0.7112], ["O", 0.3579, 0.7892, 0.9897], ["O", 0.9057, 0.8279, 0.0536], ["O", 0.8096, 0.049, 0.2964], ["O", 0.7363, 0.5506, 0.7449], ["O", 0.3075, 0.5997, 0.4333], ["O", 0.5822, 0.4551, 0.2208], ["O", 0.601, 0.9039, 0.2618], ["Ga", 0.9895, 0.7013, 0.0694], ["Si", 0.3108, 0.6282, 0.3012], ["O", 0.8516, 0.2429, 0.1291], ["Ga", 0.3823, 0.3651, 0.4737], ["Si", 0.3448, 0.4331, 0.9706], ["O", 0.6365, 0.7691, 0.6323], ["O", 0.8709, 0.2719, 0.3735], ["O", 0.4305, 0.9088, 0.4397], ["Si", 0.5813, 0.6974, 0.5371], ["O", 0.6904, 0.8786, 0.8397], ["O", 0.076, 0.7434, 0.6268], ["O", 0.799, 0.4444, 0.5686], ["O", 0.6082, 0.0765, 0.7511], ["O", 0.411, 0.3821, 0.8561], ["O", 0.6971, 0.4161, 0.4006], ["O", 0.2042, 0.3893, 0.7234], ["O", 0.5621, 0.2444, 0.9467], ["Ga", 0.0136, 0.3344, 0.3865], ["Ga", 0.1073, 0.322, 0.6375], ["Ga", 0.6203, 0.1177, 0.9949], ["Si", 0.057, 0.5836, 0.2759], ["O", 0.2413, 0.3557, 0.9955], ["O", 0.925, 0.2598, 0.9253], ["O", 0.5132, 0.6192, 0.0908], ["O", 0.9843, 0.5942, 0.1639], ["O", 0.625, 0.0791, 0.1358], ["O", 0.0089, 0.2316, 0.7263], ["O", 0.3741, 0.7429, 0.2798], ["Ga", 0.6593, 0.217, 0.6907], ["Ga", 0.3914, 0.9029, 0.587], ["O", 0.253, 0.2775, 0.2006], ["O", 0.3211, 0.9916, 0.9167], ["Ga", 0.4386, 0.6602, 0.9685], ["Si", 0.5397, 0.0214, 0.2163], ["Si", 0.6027, 0.3624, 0.3141], ["Si", 0.3253, 0.157, 0.6379], ["O", 0.3652, 0.1351, 0.7608], ["Si", 0.951, 0.2143, 0.0489], ["O", 0.0183, 0.9787, 0.6753], ["O", 0.7902, 0.2323, 0.7586]]}, "structure_after_r2scan": {"lattice_angstrom": [[11.918, -0.174, -0.17], [-0.174, 12.099, 0.146], [-0.17, 0.146, 12.302]], "sites_fractional": [["O", 0.9178, 0.4131, 0.7629], ["Ga", 0.6838, 0.58, 0.8822], ["O", 0.5574, 0.6817, 0.8658], ["O", 0.9781, 0.0784, 0.0568], ["Ga", 0.99, 0.9434, 0.0135], ["O", 0.4495, 0.6962, 0.563], ["Ga", 0.0923, 0.103, 0.7285], ["O", 0.7522, 0.0632, 0.9304], ["O", 0.8836, 0.7641, 0.5064], ["Ga", 0.496, 0.8163, 0.3449], ["O", 0.6171, 0.4494, 0.9188], ["O", 0.3292, 0.5539, 0.9325], ["O", 0.4254, 0.9716, 0.1552], ["O", 0.2543, 0.6445, 0.635], ["O", 0.7996, 0.5959, 0.4045], ["O", 0.2317, 0.1319, 0.0553], ["O", 0.3649, 0.5352, 0.2293], ["O", 0.27, 0.1184, 0.3621], ["Si", 0.2083, 0.046, 0.9592], ["Si", 0.919, 0.9281, 0.7409], ["O", 0.1333, 0.1018, 0.867], ["O", 0.8159, 0.7962, 0.3024], ["O", 0.9964, 0.6801, 0.3507], ["O", 0.6499, 0.2673, 0.256], ["O", 0.3849, 0.0677, 0.5584], ["Ga", 0.7831, 0.1992, 0.2522], ["Si", 0.5555, 0.3437, 0.8646], ["O", 0.0683, 0.2721, 0.0966], ["Ga", 0.3974, 0.0588, 0.4022], ["Ga", 0.7527, 0.9252, 0.2976], ["O", 0.9919, 0.3284, 0.521], ["Si", 0.9092, 0.2831, 0.8046], ["O", 0.3861, 0.4826, 0.5841], ["Ga", 0.8075, 0.8159, 0.9284], ["Si", 0.2178, 0.235, 0.327], ["O", 0.9271, 0.9101, 0.8742], ["O", 0.8005, 0.666, 0.9523], ["Si", 0.3438, 0.6082, 0.5498], ["O", 0.2151, 0.7838, 0.7942], ["Si", 0.2005, 0.7635, 0.6673], ["O", 0.5098, 0.0949, 0.3153], ["O", 0.438, 0.4185, 0.0688], ["O", 0.4673, 0.8984, 0.7268], ["Si", 0.9442, 0.7293, 0.6198], ["O", 0.9309, 0.6003, 0.6515], ["Si", 0.8732, 0.7107, 0.3871], ["O", 0.0697, 0.705, 0.9672], ["Ga", 0.83, 0.2955, 0.5028], ["O", 0.7202, 0.2114, 0.556], ["Ga", 0.5781, 0.7976, 0.7657], ["Si", 0.726, 0.5139, 0.4788], ["O", 0.1887, 0.1679, 0.6266], ["O", 0.6068, 0.7535, 0.4249], ["O", 0.6259, 0.5714, 0.5386], ["O", 0.8842, 0.8036, 0.7082], ["Si", 0.4747, 0.5132, 0.1576], ["Ga", 0.4595, 0.0289, 0.8124], ["O", 0.084, 0.2186, 0.3235], ["O", 0.3806, 0.2788, 0.605], ["O", 0.4844, 0.3307, 0.3859], ["O", 0.052, 0.4718, 0.3236], ["O", 0.1449, 0.9256, 0.9995], ["O", 0.1777, 0.6405, 0.2495], ["Ga", 0.1933, 0.7834, 0.9372], ["Si", 0.201, 0.2574, 0.0894], ["O", 0.572, 0.3247, 0.7365], ["O", 0.2438, 0.3303, 0.4188], ["O", 0.2586, 0.8618, 0.5975], ["Si", 0.8469, 0.504, 0.6944], ["O", 0.8163, 0.0125, 0.7231], ["O", 0.5314, 0.9889, 0.9427], ["Ga", 0.4128, 0.9223, 0.0204], ["Si", 0.7197, 0.0174, 0.8126], ["Ga", 0.3468, 0.3879, 0.7071], ["O", 0.3503, 0.7829, 0.9887], ["O", 0.8918, 0.8305, 0.0612], ["O", 0.8028, 0.0593, 0.309], ["O", 0.7438, 0.5531, 0.753], ["O", 0.3055, 0.5957, 0.4243], ["O", 0.5723, 0.4694, 0.2385], ["O", 0.5987, 0.9065, 0.2628], ["Ga", 0.9492, 0.6828, 0.0478], ["Si", 0.3062, 0.6324, 0.2938], ["O", 0.8467, 0.2338, 0.1224], ["Ga", 0.3792, 0.3691, 0.4737], ["Si", 0.3496, 0.4269, 0.9674], ["O", 0.6413, 0.764, 0.6415], ["O", 0.8616, 0.287, 0.3587], ["O", 0.4346, 0.9124, 0.4418], ["Si", 0.586, 0.6981, 0.5417], ["O", 0.6933, 0.8791, 0.8411], ["O", 0.0743, 0.7571, 0.6197], ["O", 0.801, 0.4474, 0.5761], ["O", 0.6121, 0.0785, 0.7527], ["O", 0.4123, 0.3788, 0.8525], ["O", 0.686, 0.4087, 0.4123], ["O", 0.1975, 0.3924, 0.7054], ["O", 0.5595, 0.2327, 0.9378], ["Ga", 0.0102, 0.3355, 0.364], ["Ga", 0.0985, 0.3137, 0.6271], ["Ga", 0.6276, 0.1126, 0.995], ["Si", 0.0492, 0.592, 0.2691], ["O", 0.246, 0.3446, 0.9945], ["O", 0.9421, 0.2612, 0.929], ["O", 0.5151, 0.6231, 0.0901], ["O", 0.9699, 0.5919, 0.1599], ["O", 0.6307, 0.0797, 0.1369], ["O", 0.0031, 0.2286, 0.7241], ["O", 0.3799, 0.7451, 0.2801], ["Ga", 0.667, 0.2217, 0.6888], ["Ga", 0.3989, 0.9082, 0.5869], ["O", 0.2609, 0.2784, 0.2067], ["O", 0.3239, 0.9965, 0.9183], ["Ga", 0.4372, 0.6596, 0.9667], ["Si", 0.538, 0.0232, 0.2135], ["Si", 0.5958, 0.3629, 0.3189], ["Si", 0.3269, 0.1567, 0.6344], ["O", 0.3658, 0.13, 0.7567], ["Si", 0.9537, 0.2088, 0.0529], ["O", 0.0287, 0.9764, 0.6854], ["O", 0.7855, 0.237, 0.7824]]}, "run_times": ["r²SCAN and HSE06 on the channel's crystal in our DFT code (8 atoms): 26 s on 16 vCPUs (Intel Xeon).", "melt, quench and vibrations of the glass with PET-MAD, 6 runs (121 atoms): 2,472 to 2,570 s each on 4 vCPUs (AMD EPYC).", "r²SCAN relaxation of the glass in our DFT code, 6 runs (121 atoms): 271 to 536 s each on 16 vCPUs (AMD EPYC, Intel Xeon).", "levels of the glass in our DFT code, once with HSE06 and twice with dielectric-dependent PBE0, 6 runs (121 atoms): 306 to 722 s each on 16 vCPUs (AMD EPYC).", "melt and quench of the insulator on the channel with PET-MAD, 10 runs (236 atoms): 532 to 1,524 s each on 16 vCPUs (AMD EPYC, Intel Xeon).", "r²SCAN relaxation of the stack in our DFT code, 10 runs (236 atoms): 128 to 621 s each on 16 vCPUs (AMD EPYC, Intel Xeon)."]}